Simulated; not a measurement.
{"formula": "ZnScMo3O8", "space_group": "Cc", "property": "altermagnetism and spin splitting", "method": {"name": "r²SCAN+U (U = 2.7 eV on Mo)", "program": "dft", "known_error": "Its classing of a given order agreed with a second analysis for all 137 antiferromagnets in our tests, so it is as sure as the calculated order and structure."}, "notes": ["These values belong to the calculated collinear order, which may well not be the real one, and another order would have others.", "The remaining notes are on the crystal's structure and ground state.", "The gap in r²SCAN+U may be too narrow, but a U on Mo or W can also open a gap in a crystal that is really a metal.", "r²SCAN+U can choose the wrong magnetic order, or give one to a crystal that really has none.", "With a U, an order of the d orbitals can distort a crystal far more than it really does."], "caution": "Some of these results are doubtful; see the notes after them.", "values": {"is_altermagnet": false, "largest_spin_moment_within_a_sphere_μB": 1.64, "best_other_order_less_best_altermagnet_meV_per_magnetic_atom": -0.3}, "structure": {"cell": {"a": 6.078, "b": 10.665, "c": 9.732, "beta": 90.52}, "sites": [["Zn", "4a", 0, 0.165, 0], ["Sc", "4a", 0.0054, 0.1682, 0.6017], ["Mo", "4a", 0.2354, 0.4203, 0.8175], ["Mo", "4a", 0.2381, 0.0865, 0.3234], ["Mo", "4a", 0.4983, 0.1624, 0.8185], ["O", "4a", 0.0055, 0.3304, 0.7179], ["O", "4a", 0.2202, 0.2489, 0.4521], ["O", "4a", 0.2516, 0.0876, 0.7195], ["O", "4a", 0.2538, 0.4144, 0.2208], ["O", "4a", 0.2745, 0.26, 0.9446], ["O", "4a", 0.4829, 0.484, 0.9534], ["O", "4a", 0.4837, 0.3296, 0.7009], ["O", "4a", 0.4905, 0.0005, 0.9324]], "relaxed_in": "r²SCAN+U (U = 2.7 eV on Mo)", "starting_structure": "a calculated one from the Materials Project"}, "ground_state": {"method": "r²SCAN+U", "program": "dft", "energy_above_hull_meV_per_atom": 63, "magnetic_order": "antiferromagnetic", "kind_of_order_is_decided_in_this_method": false}, "notes_on_the_results": {"notes": ["In the calculated order, spins are opposed in all of the Mo1–Mo3 pairs at 2.96 Å and in all of the Mo1–Mo2 pairs at 3.02 Å. An element's sites are numbered as they come in the structure. The real crystal's pattern can be another.", "It isn't an altermagnet, since a translation takes one spin's atoms to the other's, which makes the two spins' bands the same at every k-point. Of the orders that were searched, the best altermagnet lies within 0.5 meV per Mo of it, which is too close to rank. That compares the best order of each sort on the structure and k-points of the search's rougher runs, and so leaves out what each gains by relaxing. The two oppose about the same shares of the near pairs of spins, so a list of orders by those shares may show them as one.", "The remaining notes are on the crystal's structure and ground state.", "The crystal's relaxation began in space group P6_3mc with 26 atoms in the primitive cell, and didn't keep that symmetry.", "The magnetic order is undecided, since the lowest states are too close to rank with confidence.", "Against the structure on which the magnetic orders were first compared, the lowest one's relaxation strains the crystal by up to 2.9% and shifts atoms by up to 0.06 Å.", "A U works against bonds between atoms of Mo or W, and favours moments in their place: in our tests with r²SCAN, it removed the pairs of MoO₂'s measured structure, and took the real La₂Mo₂O₇ from 9 to 67 meV per atom above the hull. Here such atoms have moments and lie near enough to bond, so those moments, the structure and any gap may be false, and the crystal may seem more stable than it is."]}}